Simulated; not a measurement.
{"formula": "GaAl2N3", "space_group": "Cm", "property": "second-order optical susceptibility", "method": {"name": "r²SCAN perturbation theory to third order, for the electrons at low frequency with the ions held", "program": "The DFT code for the response for the crystal's structure, with our own scripts for the figures over directions", "known_error": "In our tests on 17 crystals with gaps over 1.5 eV in r²SCAN, a main entry was typically 15% from the one measured with infrared light and at worst 3 times it, in NaNO₂, and small entries were far rougher."}, "notes": ["The response has local fields but no excitons, and keeps r²SCAN's own gap, which is about 3.9 eV on its k-mesh, though a mesh can miss the band edges.", "d is half of χ⁽²⁾, in Voigt's notation with x along a, y along b and z normal to both. Symmetry, and Kleinman's at low frequency, gives the entries that aren't listed, and all change sign in the inverted crystal.", "A powder's d is Kurtz and Perry's root mean square over orientations, which ignores phase matching. The largest d is a size, without its sign.", "The remaining notes are on the crystal's structure and ground state.", "The gap in r²SCAN is typically 20 to 30% too narrow, by our tests."], "values": {"powder_d_pm_per_V": 1.06, "largest_d_with_pump_and_harmonic_polarised_alike_pm_per_V": 1.4, "light_polarised_for_that_d": "at θ = 50° from z and φ = 113° from x", "d_pm_per_V": {"d11": -1.18, "d32": 1.06, "d13": -0.78, "d33": 0.2, "d31": -0.09, "d12": -0.06}, "refractive_indices_for_light_polarised": {"at θ = 28° from z and φ = 0° from x": 2.129, "along b": 2.13, "at θ = 62° from z and φ = 180° from x": 2.168}, "miller_ratio_pm_per_V": 0.023}, "measured": ["Measured on Al2GaN3 (alloy, P63mc): refractive index 2.174 (film, in the basal plane, prism coupling at 632.8 nm).", "Measured on Al2GaN3 (alloy, P63mc): refractive index 2.176 (film, in the basal plane, prism coupling at 632.8 nm)."], "structure": {"cell": {"a": 11.475, "b": 3.131, "c": 7.414, "beta": 104.81}, "sites": [["Ga", "2a", 0, 0, 0], ["Ga", "2a", 0.3325, 0, 0.6641], ["Al", "2a", 0.0556, 0, 0.6086], ["Al", "2a", 0.3866, 0, 0.2773], ["Al", "2a", 0.6655, 0, 0.3325], ["Al", "2a", 0.7208, 0, 0.945], ["N", "2a", 0.1281, 0, 0.8691], ["N", "2a", 0.1785, 0, 0.4785], ["N", "2a", 0.4621, 0, 0.5367], ["N", "2a", 0.5144, 0, 0.1574], ["N", "2a", 0.7913, 0, 0.2067], ["N", "2a", 0.8451, 0, 0.8202]], "relaxed_in": "r²SCAN", "starting_structure": "a calculated one from the Materials Project"}, "ground_state": {"method": "r²SCAN", "program": "dft", "energy_above_hull_meV_per_atom": 6, "magnetic_order": "none"}, "notes_on_the_results": {"notes": ["Miller's ratio is the powder's d over the cube of the mean linear susceptibility. The run bounds its own numerical error at 0.01 pm/V in an entry of d, which leaves out the errors of the cutoff and the PAW data.", "The structure was relaxed with older ones."]}, "run_times": {"this_property": ["r²SCAN DFPT Raman tensors and χ⁽²⁾ with their ground state (12 atoms, 25 k-points, further k-points of its own for the field's response): 1.7 min on 16 vCPUs (Intel Xeon)."]}}